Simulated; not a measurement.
{"formula": "CsTl2NpCl6", "space_group": "P2_1/c", "property": "Mössbauer parameters", "of": {"nucleus": "237Np"}, "method": {"name": "r²SCAN", "program": "dft", "known_error": "In our tests its isomer shifts missed 6 measured ones by 6 mm/s on average, of a range of 92."}, "notes": ["The parameters are for atoms at rest. They are calculated with harder PAW data than usual. Velocities are for the γ ray of 59.54 keV. They are calculated without the U, on the structure and in the magnetic order that r²SCAN+U gave. The coupling is eQVzz, for the ground level's tabulated quadrupole moment Q of +3886 mb (Stone, IAEA, INDC(NDS)-0833, 2021).", "The isomer shift is against NpAl₂, from the density at the nucleus by a straight line that is fitted to the measured shifts of 6 sites. So few sites, of which only one is in a metal, make the known error itself unsure. The one of Np(VI) was missed by 16 mm/s when it was left out of the fit. We haven't compared this nucleus's calculated couplings with measured ones.", "Spin–orbit coupling is left out, which can move the gradients at and beside Tl and Np. In our tests it moved some heavy elements' by next to nothing, and Bi's in Bi₂Se₃ by over half.", "The gradients are those of the magnetic state, whose order, uneven filling of the orbitals or slight distortion can give a site a gradient or an asymmetry that the structure's symmetry forbids.", "The remaining notes are on the crystal's structure and ground state.", "The ground state's moments on neptunium are the spins alone, without the orbital moments that spin–orbit coupling brings. The real moments on neptunium, and their order, may be quite different, or they may vanish.", "With spin–orbit coupling a gap in r²SCAN+U is usually too narrow, so it needn't be nearer the real one than the gap without.", "r²SCAN+U can choose the wrong magnetic order, or give one to a crystal that really has none."], "caution": "The crystal's structure or ground state is in some doubt; see the notes after the results.", "values": {"sites": {"Np": {"isomer_shift_mm_per_s": 30, "quadrupole_coupling_mm_per_s": null}}}, "structure": {"cell": {"a": 7.594, "b": 8.715, "c": 12.824, "beta": 122.11}, "sites": [["Cs", "2a", 0, 0, 0], ["Tl", "4e", 0.2051, 0.0553, 0.726], ["Np", "2d", 0.5, 0, 0.5], ["Cl", "4e", 0.1581, 0.1497, 0.4722], ["Cl", "4e", 0.2323, 0.7447, 0.8857], ["Cl", "4e", 0.4344, 0.111, 0.2805]], "relaxed_in": "r²SCAN+U (U = 1 eV on Np)", "starting_structure": "a calculated one from the Alexandria database"}, "ground_state": {"method": "r²SCAN+U", "program": "dft", "energy_above_hull_meV_per_atom": 33, "magnetic_order": "ferromagnetic", "kind_of_order_is_decided_in_this_method": false}, "notes_on_the_results": {"notes": ["At Np the calculation gives a quadrupole coupling eQVzz of −32.31 mm/s, from Vzz = −16.5 at 51° to its shortest bond (to Cl) and η = 0.29, with Vzz in 10²¹ V/m².", "No quadrupole coupling is given as a value, since the f shell may be partly filled, and this calculation can't be relied on for which of its orbitals are filled.", "No hyperfine field is given, since at Np it usually comes mostly from the 5f electrons' orbital moment, which needs spin–orbit coupling.", "The remaining notes are on the crystal's structure and ground state.", "The magnetic order is undecided, since the lowest states are too close to rank with confidence. The spins lie 7.6 Å or more apart and hardly couple, so they would be paramagnetic at all but the lowest temperatures.", "The electrons with a U may settle in several states, and this is the lowest that a search found in this cell."]}, "run_times": {"this_property": ["r²SCAN single point (20 atoms, 12 k-points, spin-polarised): 83 s on 4 vCPUs (Intel Xeon).", "r²SCAN single point (20 atoms, 60 k-points, spin-polarised): 71 s on 16 vCPUs (Intel Xeon).", "r²SCAN single point with electric field gradients (20 atoms, 60 k-points, spin-polarised, 800 eV cutoff): 2.6 min on 16 vCPUs (Intel Xeon).", "Together these used 67 vCPU-minutes."]}}